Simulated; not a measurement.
{"formula": "Y5ScCu4", "space_group": "P4/mmm", "property": "orbital make-up of the electronic states", "method": {"name": "r²SCAN, with Löwdin's projections of the states", "program": "our DFT code", "known_error": "In our tests on 61 crystals, our DFT code and VASP agreed within 0.05 eV on a centre and 1 point on a share nine times in ten, but another choice of orbitals often changes a share by 10 to 60% of itself, and typically moves a centre by 0.1 eV, or by 0.3 for an early metal's d and 0.7 for a metal's p."}, "notes": ["Our DFT code projects the states on free atoms' orbitals, made orthogonal by Löwdin's method, and our own script averages over energy, so counts and shares are approximate.", "A shell's centre is the mean energy of the middle 80% of its filled states, over all its element's atoms, and its marks are the means around their 10% and 90% points. Its count includes its share of the bonds, so a formally empty shell has one too.", "Energies are from the Fermi level, and states are counted down to −12 eV, or −17 for Y 4d and Sc 3d. A shell may have gaps between its marks, so its centre is a mean and needn't be a level. Weight in a distant band can pull a mark far out, and the centre too.", "Densities of states are of both spins, and are converged to about 5%, except beside narrow peaks and in dips. Those at the Fermi level are averaged over about 0.1 eV, so beside a steep edge they take in its tail.", "The rest of the states lies in shells that aren't named, such as most elements' outer s, or in no orbital, as between the atoms. Most metals' empty p shells aren't projected on, so their neighbours' counts and shares take in part of that weight.", "The d shells of Y and Sc are wide enough to take in part of the neighbours' states, so their weight in the filled states and at the Fermi level can be too high.", "The remaining notes are on the crystal's structure and ground state.", "r²SCAN can give a metal moments that are too large, or that the real one lacks, and can choose the wrong order."], "caution": "The crystal's structure or ground state is in some doubt; see the notes after the results.", "structure": {"cell": {"a": 3.462, "c": 18.822}, "sites": [["Y", "1a", 0, 0, 0], ["Y", "2g", 0, 0, 0.1843], ["Y", "2g", 0, 0, 0.3677], ["Sc", "1d", 0.5, 0.5, 0.5], ["Cu", "2h", 0.5, 0.5, 0.0912], ["Cu", "2h", 0.5, 0.5, 0.278]], "relaxed_in": "r²SCAN", "starting_structure": "a calculated one from the Alexandria database"}, "values": {"filled_shells": {"Y 4d": {"electrons_per_atom": 2.3, "centre_eV": -1.76, "lower_mark_eV": -3.9, "upper_mark_eV": -0.3}, "Sc 3d": {"electrons_per_atom": 1.7, "centre_eV": -0.75, "lower_mark_eV": -1.9, "upper_mark_eV": -0.2}, "Cu 3d": {"electrons_per_atom": 9.7, "centre_eV": -3.15, "lower_mark_eV": -3.5, "upper_mark_eV": -2.7}}, "states_at_the_fermi_level_per_eV_per_atom": 0.64, "mean_states_per_eV_per_atom_in_ranges_from_the_fermi_level": {"−1.5 to 0 eV": 0.73, "−0.3 to 0 eV": 0.74, "0 to 0.3 eV": 0.64, "0 to 1.5 eV": 0.88}, "shares_at_the_fermi_level_percent": {"Y 4d": 58, "Sc 3d": 15, "Cu 3d": 5, "the rest": 22}, "states_at_the_fermi_level_per_eV_per_atom_of_its_element": {"Y 4d": 0.74, "Sc 3d": 0.94, "Cu 3d": 0.084}}, "ground_state": {"method": "r²SCAN", "program": "our DFT code", "energy_above_hull_meV_per_atom": 43, "magnetic_order": "antiferromagnetic", "kind_of_order_is_decided_in_this_method": false}, "notes_on_the_results": {"notes": ["Within 1.5 eV of the Fermi level the density of states, per eV and atom and averaged over about 0.1 eV, is highest (1.61) at +0.70 eV. It stays above half of that from +0.28 to +0.97 eV. Within 1.5 eV of the Fermi level it is lowest (0.46) at the lower end of that range.", "The remaining notes are on the crystal's structure and ground state.", "The magnetic order is undecided, since the lowest states are too close to rank with confidence."]}, "run_times": {"this_property": ["Our DFT code, r²SCAN single point with density of states, 2 runs (20 atoms, 300 k-points, 1,083-point k-mesh for the density of states, spin-polarised): 1.8 to 2.4 min each on 16 vCPUs (AMD EPYC)."]}}